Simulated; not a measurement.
{"formula": "Ni2CoSbO6", "space_group": "P1", "property": "orbital make-up of the electronic states", "method": {"name": "r²SCAN+U (U = 2.4 eV on Ni and 2.3 eV on Co), with Löwdin's projections of the states", "program": "our DFT code", "known_error": "In our tests on eleven compounds of Cr to Ni, VASP's U, which acts on other orbitals than our DFT code's, gave the d states 1 to 9 points more of the valence edge, in one made the lowest empty state another band's, and moved the d states' centre up by up to 0.4 eV and the anion's p down by up to 0.6 in the five where those were compared, while another choice of orbitals often changes a share by 10 to 60% of itself."}, "notes": ["Our DFT code projects the states on free atoms' orbitals, made orthogonal by Löwdin's method, and our own script averages over energy, so counts and shares are approximate.", "A shell's centre is the mean energy of the middle 80% of its filled states, over all its element's atoms, and its marks are the means around their 10% and 90% points. Its count includes its share of the bonds, so a formally empty shell has one too.", "What a shell has below the lowest energy that is counted, as in the 2s bands of N, O and F, is left out, so its count can be short.", "Energies are from the valence-band top, and states are counted down to −12 eV, or −17 for Sb 5s. A shell may have gaps between its marks, so its centre is a mean and needn't be a level. Weight in a distant band can pull a mark far out, and the centre too.", "The U lowers the filled states of the shell that it acts on and raises the empty ones, so these figures depend on its size.", "The shares of the highest filled and the lowest empty state are means over any states that are degenerate with them. Those within 0.3 eV can differ, since a flatter band nearby can outweigh that state.", "The rest of the states lies in shells that aren't named, such as most elements' outer s, or in no orbital, as between the atoms. Most metals' empty p shells aren't projected on, so their neighbours' counts and shares take in part of that weight.", "These states are calculated without spin–orbit coupling, which would split Sb 5p.", "The remaining notes are on the crystal's structure and ground state.", "In our tests on oxides, the gap in r²SCAN with a U missed measured ones by 0.5 eV on average, and was about as often too wide as too narrow.", "r²SCAN+U can choose the wrong magnetic order, or give one to a crystal that really has none."], "caution": "The crystal's structure or ground state is in some doubt; see the notes after the results.", "values": {"filled_shells": {"Ni 3d": {"electrons_per_atom": 8.2, "centre_eV": -2.56, "lower_mark_eV": -5.3, "upper_mark_eV": -0.8}, "Co 3d": {"electrons_per_atom": 6.8, "centre_eV": -5.07, "lower_mark_eV": -7.1, "upper_mark_eV": -1.6}, "Sb 5s": {"electrons_per_atom": 0.7, "centre_eV": -8.5, "lower_mark_eV": -9.0, "upper_mark_eV": -4.1}, "Sb 5p": {"electrons_per_atom": 1.0, "centre_eV": -5.32, "lower_mark_eV": -6.9, "upper_mark_eV": -2.4}, "O 2p": {"electrons_per_atom": 5.1, "centre_eV": -3.22, "lower_mark_eV": -6.4, "upper_mark_eV": -0.8}}, "shares_within_0.3_eV_of_the_valence_band_top_percent": {"O 2p": 64, "Ni 3d": 29, "Co 3d": 4, "the rest": 2}, "shares_within_0.3_eV_of_the_conduction_band_bottom_percent": {"Co 3d": 81, "O 2p": 14, "Ni 3d": 2, "Sb 5s": 1, "the rest": 2}, "shares_of_the_highest_filled_state_percent": {"O 2p": 67, "Ni 3d": 28, "Co 3d": 3, "the rest": 2}, "shares_of_the_lowest_empty_state_percent": {"Co 3d": 84, "O 2p": 12, "Ni 3d": 2, "Sb 5p": 1, "the rest": 2}}, "structure": {"cell": {"a": 5.073, "b": 5.128, "c": 5.429, "alpha": 90.69, "beta": 117.16, "gamma": 119.72}, "sites": [["Ni", "1a", 0, 0, 0], ["Ni", "1a", 0.0108, 0.5026, 0.5168], ["Co", "1a", 0.5968, 0.7965, 0.3873], ["Sb", "1a", 0.6035, 0.2996, 0.9046], ["O", "1a", 0.1001, 0.4092, 0.1929], ["O", "1a", 0.1164, 0.1996, 0.7015], ["O", "1a", 0.5022, 0.9138, 0.6949], ["O", "1a", 0.5001, 0.0958, 0.1958], ["O", "1a", 0.7793, 0.699, 0.1957], ["O", "1a", 0.7861, 0.5869, 0.7043]], "relaxed_in": "r²SCAN+U (U = 2.4 eV on Ni and 2.3 eV on Co)", "starting_structure": "a calculated one from the Alexandria database"}, "ground_state": {"method": "r²SCAN+U", "program": "our DFT code", "energy_above_hull_meV_per_atom": 65, "magnetic_order": "antiferromagnetic", "kind_of_order_is_decided_in_this_method": false}, "notes_on_the_results": {"notes": ["The remaining notes are on the crystal's structure and ground state.", "The electrons with a U may settle in several states, and this is the lowest that a search found in this cell."]}, "run_times": {"this_property": ["Our DFT code, r²SCAN+U single point with density of states (20 atoms, 108 k-points, 1,014-point k-mesh for the density of states, spin-polarised): 8.8 min on 16 vCPUs (AMD EPYC)."]}}